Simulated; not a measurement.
{"series": "Scattering at the faces of W (bcc), with about 16 O atoms on each nm², laid at random and annealed", "what_changes": "the face", "about": "These values are gathered from the members' own records, and the series may have further members that aren't given here. A pair of members is compared in the methods that have both. The methods disagree on it if two put it in opposite orders, each by more than any stated margin, and it's otherwise too close to tell if one is within that margin. Signs are counted likewise. A percentage is null where the mean size is within the margin. Agreement between methods doesn't show that they're right.", "quantities": [{"quantity": "drift_lost", "methods_and_checks": ["Plane-wave PAW DFT in the DFT code gave the probabilities with which the face reflects each Bloch state at the Fermi level of a half-infinite crystal into each other one. Boltzmann's equation then gave what that costs a current along the face, with the crystal's own band velocities and one mean free path for all states. Nothing is fitted. Structures were relaxed in r²SCAN (with rVV10 under a sheet), in cells about 1 nm wide, but for steps and ordered layers. A learned potential first relaxed any defects and roughness, and annealed or melted any cover that was laid at random, which may have ordered. All methods share those structures. Faces and their endings were chosen by their geometry, and not by their energies. drift_lost is 0 for a face that keeps every electron's velocity along it, and 1 for a diffuse one, and it passes 1 where electrons are turned back. One minus it is the specularity that gives a thick film the same resistivity under Fuchs' boundary condition on this crystal's own Fermi surface. That isn't the one that the free-electron formula would fit, nor the share that keeps its wavevector. The added resistivity times the thickness is for one such face on a film that is much thicker than the mean free path, and doesn't depend on that path. Both are means over the current's directions in the face, unless one is named. A point defect's cross-section is the rise in drift_lost over the flat bare face's, times the area for each defect. The atoms are frozen. Left out are roughness on scales beyond the cell, any conduction by surface states or by a covering layer itself, collisions while an electron lingers at the face, and a thin film's own quantised bands. This method missed its lab check. The main method differed from 14 measured rises in resistivity of thin single-crystal films, of 6 elemental metals, by a factor of 1.8 on average (all too low), with a guessed roughness or cover and the other face diffuse. In the one magnet it was over fourfold too low. It differed from 12 measured effects of covering or roughening a face by a factor of 2.0 on average, and on differences between one metal's covers did hardly better than predicting none. Nearly all of those measurements are from one laboratory. No compound has a firm check. Earlier calculations of scattering at faces missed too. For adsorbates in eight small cells, a cutoff of 570 eV, a thicker slab and a denser self-consistent mesh each moved drift_lost by at most 1.5%, four times the summed k-points by at most 3% (but one bare face's by 7%), and a deeper and finer relaxation by at most 6%. Cells 1.5 times as wide moved it by at most 3% for four rough faces and by +13% for an oxidised one, and raised four lone adsorbates' cross-sections by 0 to 23%. A smearing of 0.2 eV can itself change a face's reflections. Quantum wave packets, in tight-binding models fitted to DFT, were run on wide unrelaxed films 4 to 10 nm thick, with a lifetime of 15 fs. Their rise over the bulk's resistivity was the following multiple of this model's for the same finite film: 1.07 to 1.4 for rough Cu(111) and Cu(100), 1.4 to 1.6 for rough Rh(111), 1.6 to 2.4 for rough Mo(100), 0.8 to 0.9 for flat Cu(111), 1.2 to 1.3 for flat Rh(111), and 1.6 to 1.9 for flat Mo(100). On flat Cu(100) they gave a rise of 2 to 4%, where this model gives under 0.5%."], "members": [{"member": "W(110)", "note": "Its two samples' drift_lost differs by 0.11.", "r²SCAN": 0.506, "PBEsol": 0.525, "LAK": 0.528, "PBEsol+SOC": 0.53}, {"member": "W(100)", "note": "In this cell the flat bare face is reconstructed, with its outermost atoms 0.27 Å rms off the crystal's period. It may differ in another cell or when warm.", "r²SCAN": 0.708, "PBEsol": 0.712, "LAK": 0.745, "PBEsol+SOC": 0.674}], "agreement": {"margin": 0.02, "all methods": {"on_each_member's_sign": {"agree": 2, "disagree": 0}, "on_each_pair's_order": {"agree": 1, "disagree": 0}}, "PBEsol against r²SCAN": {"on_each_member's_sign": {"agree": 2, "disagree": 0}, "on_each_pair's_order": {"agree": 1, "disagree": 0}, "mean_difference": 0.0115, "mean_absolute_difference_as_percent_of_the_mean_size": 1.9, "mean_absolute_difference_in_changes_between_members_as_percent_of_their_mean_size": 7.4}, "LAK against r²SCAN": {"on_each_member's_sign": {"agree": 2, "disagree": 0}, "on_each_pair's_order": {"agree": 1, "disagree": 0}, "mean_difference": 0.0295, "mean_absolute_difference_as_percent_of_the_mean_size": 4.9, "mean_absolute_difference_in_changes_between_members_as_percent_of_their_mean_size": 7.4}, "PBEsol+SOC against r²SCAN": {"on_each_member's_sign": {"agree": 2, "disagree": 0}, "on_each_pair's_order": {"agree": 1, "disagree": 0}, "mean_difference": -0.005, "mean_absolute_difference_as_percent_of_the_mean_size": 4.8, "mean_absolute_difference_in_changes_between_members_as_percent_of_their_mean_size": 28.7}}}, {"quantity": "one face's added resistivity times the film's thickness, in µΩ cm nm", "methods_and_checks": ["Plane-wave PAW DFT in the DFT code gave the probabilities with which the face reflects each Bloch state at the Fermi level of a half-infinite crystal into each other one. Boltzmann's equation then gave what that costs a current along the face, with the crystal's own band velocities and one mean free path for all states. Nothing is fitted. Structures were relaxed in r²SCAN (with rVV10 under a sheet), in cells about 1 nm wide, but for steps and ordered layers. A learned potential first relaxed any defects and roughness, and annealed or melted any cover that was laid at random, which may have ordered. All methods share those structures. Faces and their endings were chosen by their geometry, and not by their energies. drift_lost is 0 for a face that keeps every electron's velocity along it, and 1 for a diffuse one, and it passes 1 where electrons are turned back. One minus it is the specularity that gives a thick film the same resistivity under Fuchs' boundary condition on this crystal's own Fermi surface. That isn't the one that the free-electron formula would fit, nor the share that keeps its wavevector. The added resistivity times the thickness is for one such face on a film that is much thicker than the mean free path, and doesn't depend on that path. Both are means over the current's directions in the face, unless one is named. A point defect's cross-section is the rise in drift_lost over the flat bare face's, times the area for each defect. The atoms are frozen. Left out are roughness on scales beyond the cell, any conduction by surface states or by a covering layer itself, collisions while an electron lingers at the face, and a thin film's own quantised bands. This method missed its lab check. The main method differed from 14 measured rises in resistivity of thin single-crystal films, of 6 elemental metals, by a factor of 1.8 on average (all too low), with a guessed roughness or cover and the other face diffuse. In the one magnet it was over fourfold too low. It differed from 12 measured effects of covering or roughening a face by a factor of 2.0 on average, and on differences between one metal's covers did hardly better than predicting none. Nearly all of those measurements are from one laboratory. No compound has a firm check. Earlier calculations of scattering at faces missed too. For adsorbates in eight small cells, a cutoff of 570 eV, a thicker slab and a denser self-consistent mesh each moved drift_lost by at most 1.5%, four times the summed k-points by at most 3% (but one bare face's by 7%), and a deeper and finer relaxation by at most 6%. Cells 1.5 times as wide moved it by at most 3% for four rough faces and by +13% for an oxidised one, and raised four lone adsorbates' cross-sections by 0 to 23%. A smearing of 0.2 eV can itself change a face's reflections. Quantum wave packets, in tight-binding models fitted to DFT, were run on wide unrelaxed films 4 to 10 nm thick, with a lifetime of 15 fs. Their rise over the bulk's resistivity was the following multiple of this model's for the same finite film: 1.07 to 1.4 for rough Cu(111) and Cu(100), 1.4 to 1.6 for rough Rh(111), 1.6 to 2.4 for rough Mo(100), 0.8 to 0.9 for flat Cu(111), 1.2 to 1.3 for flat Rh(111), and 1.6 to 1.9 for flat Mo(100). On flat Cu(100) they gave a rise of 2 to 4%, where this model gives under 0.5%."], "members": [{"member": "W(110)", "note": "Its two samples' drift_lost differs by 0.11.", "r²SCAN": 7.36, "PBEsol": 7.05, "LAK": 8.61, "PBEsol+SOC": 8.35}, {"member": "W(100)", "note": "In this cell the flat bare face is reconstructed, with its outermost atoms 0.27 Å rms off the crystal's period. It may differ in another cell or when warm.", "r²SCAN": 13.77, "PBEsol": 12.31, "LAK": 17.07, "PBEsol+SOC": 13.62}], "agreement": {"margin": 0.3, "all methods": {"on_each_member's_sign": {"agree": 2, "disagree": 0}, "on_each_pair's_order": {"agree": 1, "disagree": 0}}, "PBEsol against r²SCAN": {"on_each_member's_sign": {"agree": 2, "disagree": 0}, "on_each_pair's_order": {"agree": 1, "disagree": 0}, "mean_difference": -0.885, "mean_absolute_difference_as_percent_of_the_mean_size": 8.4, "mean_absolute_difference_in_changes_between_members_as_percent_of_their_mean_size": 17.9}, "LAK against r²SCAN": {"on_each_member's_sign": {"agree": 2, "disagree": 0}, "on_each_pair's_order": {"agree": 1, "disagree": 0}, "mean_difference": 2.27, "mean_absolute_difference_as_percent_of_the_mean_size": 21.5, "mean_absolute_difference_in_changes_between_members_as_percent_of_their_mean_size": 32.0}, "PBEsol+SOC against r²SCAN": {"on_each_member's_sign": {"agree": 2, "disagree": 0}, "on_each_pair's_order": {"agree": 1, "disagree": 0}, "mean_difference": 0.42, "mean_absolute_difference_as_percent_of_the_mean_size": 5.4, "mean_absolute_difference_in_changes_between_members_as_percent_of_their_mean_size": 17.8}}}]}